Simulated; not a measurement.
{"formula": "MnAu6Ga", "space_group": "C2/m", "property": "electric field gradients and quadrupole couplings", "method": {"name": "r²SCAN", "program": "dft", "known_error": "These runs use the DFT code's usual PAW data, as the ground state did."}, "notes": ["The gradients are for atoms at rest. Vzz is the tensor's principal value of largest size. A coupling is the size of eQVzz/h, for the isotope's tabulated quadrupole moment Q (Stone, IAEA, INDC(NDS)-0833, 2021). A site's number counts its element's sites in the structure's order.", "Spin–orbit coupling is left out, which can move the gradients at and beside Au. In our tests it moved some heavy elements' by next to nothing, and Bi's in Bi₂Se₃ by over half.", "The gradients are those of the magnetic state, whose order, uneven filling of the orbitals or slight distortion can give a site a gradient or an asymmetry that the structure's symmetry forbids. Where it makes a site's atoms differ, the largest is given. An NQR line leaves out the hyperfine field of that order, which would split it.", "The remaining notes are on the crystal's structure and ground state.", "r²SCAN can give a metal moments that are too large, or that the real one lacks, and can choose the wrong order."], "caution": "Some of these results are doubtful; see the notes after them.", "values": {"sites": {"Mn": {"Vzz_1e21_V_per_m2": -1.7, "asymmetry": 0.3, "isotope": "55Mn", "quadrupole_coupling_size_MHz": 13.5, "highest_NQR_line_MHz": 3.99}, "Au1": {"Vzz_1e21_V_per_m2": 6.32, "asymmetry": 0.26, "Vzz_axis": "towards a neighbouring Mn", "isotope": "197Au", "quadrupole_coupling_size_MHz": 83.6, "highest_NQR_line_MHz": 42.2}, "Au2": {"Vzz_1e21_V_per_m2": 5.27, "asymmetry": 0.72, "Vzz_axis": "at 86° to its shortest bond (to Au)", "isotope": "197Au", "quadrupole_coupling_size_MHz": 69.7, "highest_NQR_line_MHz": 37.7}, "Au3": {"Vzz_1e21_V_per_m2": -10.5, "asymmetry": 0.66, "Vzz_axis": "at 90° to its shortest bond (to Ga)", "isotope": "197Au", "quadrupole_coupling_size_MHz": 139, "highest_NQR_line_MHz": 74.2}, "Ga": {"Vzz_1e21_V_per_m2": -7.29, "asymmetry": 0.76, "isotope": "69Ga", "quadrupole_coupling_size_MHz": 30.1, "highest_NQR_line_MHz": 16.4}}}, "structure": {"cell": {"a": 9.289, "b": 4.125, "c": 7.735, "beta": 112.06}, "sites": [["Mn", "2a", 0, 0, 0], ["Au", "4i", 0.2165, 0, 0.3637], ["Au", "4i", 0.2625, 0, 0.8805], ["Au", "4i", 0.4832, 0, 0.2626], ["Ga", "2c", 0, 0, 0.5]], "relaxed_in": "r²SCAN", "starting_structure": "a calculated one from the Alexandria database"}, "ground_state": {"method": "r²SCAN", "program": "dft", "energy_above_hull_meV_per_atom": 36, "magnetic_order": "ferromagnetic", "kind_of_order_is_decided_in_this_method": false}, "notes_on_the_results": {"notes": ["By Löwdin's projections in the DFT code, Au1's d orbitals hold 9.70 electrons, and dxy + dx²−y² − (dxz + dyz)/2 − dz² is −0.02, with z along the axis of Vzz; Au2's d orbitals hold 9.73 electrons, and dxy + dx²−y² − (dxz + dyz)/2 − dz² is −0.01, with z along the axis of Vzz; Au3's d orbitals hold 9.72 electrons, and dxy + dx²−y² − (dxz + dyz)/2 − dz² is −0.03, with z along the axis of Vzz. These counts move charge from anions to cations, so they compare only between sites with like neighbours, and to about 0.03 electron. A positive imbalance makes Vzz more positive, but uneven p orbitals, which aren't counted, often outweigh it.", "The gradient at Au1, Au2 and Au3 is less sure than the known error says. Those of linear gold(I) were 11 to 38% too small, and those of square-planar gold(III) up to 1.9 mm/s off, most of all where the measured one is near zero.", "At Mn and Ga, a coarser mesh of k-points may change the gradient by up to a quarter, or by 0.04 × 10²¹ V/m² where it is small.", "The remaining notes are on the crystal's structure and ground state.", "The magnetic order is undecided, since the lowest states are too close to rank with confidence."]}, "run_times": {"this_property": ["r²SCAN single point with electric field gradients (8 atoms, 3,200 k-points, spin-polarised): 93 s on 16 vCPUs (Intel Xeon).", "r²SCAN single point with electric field gradients on a coarser k-mesh as a check (8 atoms, 1,512 k-points, spin-polarised): 1.8 min on 16 vCPUs (Intel Xeon).", "r²SCAN single point (8 atoms, 810 k-points, spin-polarised): 61 s on 16 vCPUs (AMD EPYC).", "Together these used 70 vCPU-minutes."]}}